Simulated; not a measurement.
{"material": "amorphous P₅Te₅₂Se₄₃", "nominal_atomic_percent": {"P": 5.0, "Se": 43.0, "Te": 52.0}, "how_its_cells_were_made": "A learned potential (a NEP) cooled 6 melts of about 100 atoms (starting temperature 1200 K) at 0.7 K/ps, under 0.3 GPa, and another, PET-MAD, annealed them. VASP, in r²SCAN+rVV10 without spin, then relaxed each glass's atoms and volume at 0 K. The melts were cooled under a load, which was chosen to bring six trial glasses near their measured densities. So fast a quench leaves more disorder than a real glass has, and the composition may really crystallise or unmix.", "cells": 6, "density": {"method": "The volume that VASP's r²SCAN+rVV10 gave after the learned potential's quench.", "known_error": "It was about 4% under the measured density in 32 chalcogenide glasses and films.", "g_per_cm3": 5.06}, "thermal_conductivity": {"method": "Calculated by the harmonic theory of Allen and Feldman, in r²SCAN+rVV10 without spin, by our plane-wave PAW DFT code. That relaxed each cell's atoms again at its volume, to 0.003 eV/Å, and found its force constants by perturbation theory, at 300 eV and Γ. They were interpolated to 4×4×4 wavevectors. The long-ranged forces of the Born charges are left out in every cell, where the filled and empty levels at that k-point, which may be a defect's, lie within 0.5 eV, and the levels there are smeared by 0.05 eV. A mode's diffusivity sums its couplings to the others by the heat flux, and we gave that sum's delta function a Gaussian's standard deviation of 0.28 to 0.3 meV, which is four spacings of the lower half of the modes. The modes have Bose–Einstein statistics, and the structure is frozen at every temperature. Anharmonicity, the long free paths of sound waves, any electrons' heat and a film's interfaces are left out.", "known_error": "It usually reads low, and it failed its check on changes. For about 35 chalcogenide glasses and films at room temperature, it gave a median of about 0.75 of the measured value, and 0.6 to 1.15 for eight in ten. Most bulk selenides read about 0.7, as did Ge₂Sb₂Te₅, the best-measured film, while one laboratory's films and two Te-rich glasses mostly read high. It followed the changes among bulk Ge–Ga–Se glasses, but among like tellurides it did worse than assuming none. Other temperatures are unchecked, and many such glasses soften or crystallise below 600 K.", "numerical_tests": "In tests on about ten chalcogenide cells, another k-point moved the value at 300 K by up to 4%, and the recommended 500 eV by about 1% at most. Leaving out the Born charges' forces lowered it by 2 to 6%. VASP's force constants, with our own sum, gave 7% more in one cell. Twice the atoms moved GeSe₂'s by −1 ± 3%.", "cautions": ["Some of these results are doubtful; see the notes after them."], "at_300_k_w_per_m_k": 0.137, "its_standard_error_over_the_cells": 0.003, "by_cell_at_300_k_w_per_m_k": {"1": 0.134, "2": 0.132, "3": 0.146, "4": 0.137, "5": 0.144, "6": 0.128}, "thermal_diffusivity_at_300_k_mm2_per_s": 0.115, "by_temperature_w_per_m_k": {"100 K": 0.13, "150 K": 0.134, "200 K": 0.136, "250 K": 0.137, "300 K": 0.137, "400 K": 0.137, "500 K": 0.138, "600 K": 0.138}, "notes_on_the_results": {"cautions": ["In cells 2 and 4, some interpolated modes away from Γ are imaginary, and are left out."]}}, "minimum_thermal_conductivity": {"method": "Cahill and Pohl's formula, for comparison, with the speeds of sound from Voigt's averages of VASP's r²SCAN+rVV10 elastic constants. For those a learned potential proposed how the ions follow a strain.", "known_error": "It reads high. For about 35 chalcogenides, the value at 300 K was a median 1.3 times the measured one, and 1.1 to 2.1 for eight in ten. Such cells' Young's moduli average about 14% under the measured ones, so the speeds are probably a little low.", "longitudinal_and_transverse_speeds_km_per_s": [2.14, 1.13], "at_300_k_w_per_m_k": 0.23, "at_high_temperature_w_per_m_k": 0.24}, "thermodynamics": {"method": "Our harmonic sums over the same r²SCAN+rVV10 modes of our DFT code, at constant volume.", "known_error": "They weren't checked against measurements. They leave out anharmonicity, expansion, the glass transition and the configurational entropy.", "heat_capacity_j_per_g_k": {"100 K": 0.192, "150 K": 0.216, "200 K": 0.227, "250 K": 0.233, "300 K": 0.236, "400 K": 0.24, "500 K": 0.241, "600 K": 0.242}, "vibrational_entropy_at_300_k_j_per_k_and_mole_of_atoms": 47.8, "zero_point_energy_mev_per_atom": 21.0}, "vibrations": {"method": "Our sums over the same harmonic r²SCAN+rVV10 modes and Allen–Feldman diffusivities of our DFT code, with the cells pooled. A participation ratio is 1 where all atoms share a mode's energy equally.", "known_error": "They weren't checked against measurements. In four cells of various glasses, VASP's wavenumbers agreed within about 5 cm⁻¹ (root mean square). So small a cell describes the lowest band poorly, and overstates a localised mode's participation ratio.", "columns": ["per cent of the modes", "their mean diffusivity in mm²/s", "per cent of the conductivity at 300 K", "their mean participation ratio at Γ"], "by_wavenumber_per_cm": {"0 to 50": [24.6, 0.265, 58.9, 0.47], "50 to 100": [31.9, 0.118, 33.6, 0.4], "100 to 150": [15.4, 0.036, 4.9, 0.17], "150 to 200": [14.3, 0.018, 2.2, 0.09], "200 to 250": [8.1, 0.006, 0.4, 0.05], "250 to 300": [1.1, 0.0, 0.0, 0.02], "300 to 350": [1.3, 0.0, 0.0, 0.02], "350 to 400": [1.9, 0.001, 0.0, 0.02], "400 to 450": [0.9, 0.003, 0.0, 0.02], "450 to 500": [0.4, 0.0, 0.0, 0.01]}}, "run_times": ["r²SCAN+rVV10 relaxation, perturbation theory and Allen–Feldman sums in our DFT code, 6 runs (99 to 101 atoms): 1,213 to 3,078 s each on 16 vCPUs (AMD EPYC)."]}